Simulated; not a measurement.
{"formula": "GdTe", "space_group": "Fm-3m", "property": "band gap", "method": {"name": "HSE06, without phonons or spin–orbit coupling", "program": "dft", "known_error": "In our tests HSE06 left no gap in two magnets that are measured to have one of about 1 eV or more."}, "notes": ["The calculation keeps the crystal's symmetry, so it could miss a gap that needs orbitals or charges to order, or atoms to pair.", "The remaining notes are on the crystal's structure and ground state.", "A real form can lie above another if it is made at high pressure or temperature. DFT can also misrank two forms, as r²SCAN puts rutile above anatase, and hcp Co above bcc."], "caution": "The crystal's structure or ground state is in some doubt; see the notes after the results.", "structure": {"cell": {"a": 6.193}, "sites": [["Gd", "4a", 0, 0, 0], ["Te", "4b", 0.5, 0.5, 0.5]], "relaxed_in": "r²SCAN+rVV10", "starting_structure": "a calculated one from the Materials Project"}, "values": {"band_gap_eV": 0.0}, "measured": ["Measured: band gap 0 eV (cubic, metallic, no gap)."], "ground_state": {"method": "r²SCAN+rVV10", "program": "dft", "energy_above_hull_meV_per_atom": 40, "band_gap_eV": 0.0, "band_gap_with_spin_orbit_eV": 0.0, "magnetic_order": "antiferromagnetic"}, "notes_on_the_results": {"notes": ["The remaining notes are on the crystal's structure and ground state.", "The crystal lies 40 meV per atom above another structure of this formula, one from the Materials Project in space group P-6m2.", "In its magnetic order, a distortion strains the crystal by up to 0.3%, which is averaged out in the structure that is given.", "r²SCAN+rVV10 can choose the wrong magnetic order in a metal."]}, "run_times": {"this_property": ["HSE06 single point with band energies, 2 runs (4 atoms, 108 k-points, bands at 7 k-points, spin-polarised): 2.2 min each on 16 vCPUs (AMD EPYC).", "PBEsol+U single point, 2 runs (4 atoms, 25 k-points, spin-polarised): 4 to 5 s each on 4 vCPUs (AMD EPYC).", "PBEsol+U search for the lowest filling of the orbitals (4 atoms, 25 k-points, spin-polarised, light settings): 7 s on 4 vCPUs (AMD EPYC).", "Together these used 73 vCPU-minutes."]}}